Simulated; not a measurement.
{"formula": "HoCo3Ga2", "space_group": "P6/mmm", "property": "altermagnetism and spin splitting", "method": {"name": "r²SCAN", "program": "our DFT code", "known_error": "Its classing of a given order agreed with a second analysis for all 137 antiferromagnets in our tests, so it is as sure as the calculated order and structure."}, "notes": ["The class leaves out the moments of the 4f electrons that are held in the core, and so holds only while those have no order of their own.", "The remaining notes are on the crystal's structure and ground state.", "Ho is calculated as trivalent, with its 4f electrons held in the core, so their moment and levels are left out. Its PAW file is pslibrary's, regenerated with an added f projector that was set by agreement with VASP.", "r²SCAN puts the magnetic metals Cr, Fe and Co too low in energy beside many of their compounds, so one that has been made can seem unstable, most of all where that element is among its competing phases.", "r²SCAN can give a metal moments that are too large, or that the real one lacks, and can choose the wrong order."], "values": {"is_altermagnet_without_4f_moments": false, "largest_spin_moment_within_a_sphere_without_4f_moments_μB": 1.85}, "structure": {"cell": {"a": 8.739, "c": 3.98}, "sites": [["Ho", "1a", 0, 0, 0], ["Ho", "2d", "1/3", "2/3", 0.5], ["Co", "3f", 0.5, 0, 0], ["Co", "6l", 0.1853, 0.3706, 0], ["Ga", "6k", 0.3076, 0, 0.5]], "relaxed_in": "r²SCAN", "starting_structure": "a calculated one from the Materials Project"}, "ground_state": {"method": "r²SCAN", "program": "our DFT code", "energy_above_hull_meV_per_atom": 46, "magnetic_order_without_4f_moments": "antiferromagnetic"}, "notes_on_the_results": {"notes": ["In the calculated order, spins are parallel out to 3.88 Å, and opposed in all of the Co1–Co1 pairs at 3.98 Å and in all of the Co2–Co2 pairs at 3.98 Å. An element's sites are numbered as they come in the structure. The real crystal's pattern can be another.", "It isn't an altermagnet, since a translation takes one spin's atoms to the other's, which makes the two spins' bands the same at every k-point. None of the orders that were searched is one.", "The remaining notes are on the crystal's structure and ground state.", "Another structure of this formula, one built by analogy with a form of TbCo₃Ga₂, in space group P-62m, lies 17 meV per atom below the crystal."]}}